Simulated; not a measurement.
{"formula": "BaLa2Mg9", "space_group": "R-3m", "property": "plasma frequency and Fermi velocity", "method": {"name": "r²SCAN", "program": "The DFT code and BoltzTraP2 26.3.1", "known_error": "In our tests on 28 metals, its plasma frequencies missed the measured ones by 13% in the median and were mostly too high, most of all in the magnets Fe and FeSn, at 1.7 and 2.6 times the measured."}, "notes": ["BoltzTraP2 interpolated the bands from 169 irreducible k-points. The sums over the Fermi surface are at 300 K, without spin–orbit coupling. The plasma frequency is Drude's, unscreened. All electrons are taken to have one mean free path λ, which isn't calculated. Correlations that make electrons heavier are left out."], "values": {"plasma_frequency_eV": 3.08, "rms_fermi_velocity_1e5_m_per_s": 3.66, "resistivity_times_mean_free_path_1e-16_ohm_m2": 20.1, "lowest_plasma_frequency_eV": 2.97, "highest_plasma_frequency_eV": 3.29, "resistivity_times_mean_free_path_along_best_axis_1e-16_ohm_m2": 17.5, "resistivity_times_mean_free_path_along_worst_axis_1e-16_ohm_m2": 21.7}, "structure": {"cell": {"a": 6.258, "c": 30.59}, "sites": [["Ba", "3a", 0, 0, 0], ["La", "6c", 0, 0, 0.1482], ["Mg", "3b", 0, 0, 0.5], ["Mg", "6c", 0, 0, 0.3343], ["Mg", "18h", 0.1654, 0.8346, 0.2492]], "relaxed_in": "r²SCAN", "starting_structure": "a calculated one from the Alexandria database"}, "ground_state": {"method": "r²SCAN", "program": "dft", "energy_above_hull_meV_per_atom": 28, "magnetic_order": "none"}, "notes_on_the_results": {"notes": ["The plasma frequency is 2.97 eV in the ab plane and 3.29 along c, with a root mean square of 3.08. On their own k-mesh, these sums have 0.78 states per eV and atom at the Fermi level.", "The resistivity times λ is 21.7 × 10⁻¹⁶ Ω m² in the ab plane and 17.5 along c, with a harmonic mean of 20.1."]}, "run_times": {"this_property": ["r²SCAN single point with band energies, 5 runs (12 atoms, 196 k-points): from 9 s (bands at 35 k-points) to 25 s (bands at 320 k-points) on 16 vCPUs (AMD EPYC), summing to 88 s.", "BoltzTraP2, band interpolation and Boltzmann transport, 3 runs (12 atoms, 7 bands): from 3 s (35 irreducible k-points) to 3 s (169 irreducible k-points) on 4 vCPUs (AMD EPYC), summing to 9 s.", "Together these used 24 vCPU-minutes."]}}